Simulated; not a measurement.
{"series": "The residual resistivity of amorphous Ti–Al–C with Ti:Al about 4:1", "what_changes": "the share of C", "about": "These values are gathered from the members' own records, and the series may have further members that aren't given here. A pair of members is compared in the methods that have both. The methods disagree on it if two put it in opposite orders, each by more than any stated margin, and it's otherwise too close to tell if one is within that margin. Signs are counted likewise. A percentage is null where the mean size is within the margin. Agreement between methods doesn't show that they're right.", "quantities": [{"quantity": "the residual resistivity, in µΩ·cm", "methods_and_checks": ["The Kubo–Greenwood formula on plane-wave DFT in VASP, with our own extrapolation from an added scattering rate η to none, in three glasses of about 140 atoms that a learned potential quenched, with their atoms at rest after relaxations by a learned potential and then PBEsol. The cells' scatter leaves a value unsure by several per cent or more, in all the methods alike, so close members' order is unsure. We haven't tested the size of the glass's cell, or the speed of its quench. This method missed its lab check on glasses. r²SCAN (or PBEsol, for one with moments) was off by a factor of 1.5 on average, where our limit for passing is 1.35, against the measured resistivities of 14 amorphous alloys of transition metals with Si, Al or N. It was too low for 12 of them, and sevenfold too low for the richest in Si. It also put two of Ti with Si in the wrong order, among three pairs that differ only in composition. All were of two elements, only one had N, and none had Cu, Ru, Rh, Ir, B, C, O or two transition metals."], "members": [{"member": "10.0 at.% C", "r²SCAN": 198.0, "PBEsol": 181.0, "LDA": 177.0}, {"member": "25.0 at.% C", "note": "Up to 4 of a cell's light atoms ended within 1.6 Å of another, and so are bonded to each other. A glass began to crystallise in its first quench, and was cooled again faster.", "r²SCAN": 219.0, "PBEsol": 205.0, "LDA": 202.0}, {"member": "40.0 at.% C", "note": "Up to 14 of a cell's light atoms ended within 1.6 Å of another, and so are bonded to each other.", "r²SCAN": 237.0, "PBEsol": 225.0, "LDA": 224.0}], "agreement": {"margin": 10.0, "all methods": {"on_each_member's_sign": {"agree": 3, "disagree": 0}, "on_each_pair's_order": {"agree": 3, "disagree": 0}}, "PBEsol against r²SCAN": {"on_each_member's_sign": {"agree": 3, "disagree": 0}, "on_each_pair's_order": {"agree": 3, "disagree": 0}, "mean_difference": -14.3, "mean_absolute_difference_as_percent_of_the_mean_size": 6.6, "mean_absolute_difference_in_changes_between_members_as_percent_of_their_mean_size": 12.8}, "LDA against r²SCAN": {"on_each_member's_sign": {"agree": 3, "disagree": 0}, "on_each_pair's_order": {"agree": 3, "disagree": 0}, "mean_difference": -17.0, "mean_absolute_difference_as_percent_of_the_mean_size": 7.8, "mean_absolute_difference_in_changes_between_members_as_percent_of_their_mean_size": 20.5}}}]}